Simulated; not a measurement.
{"formula": "NiRhVS4", "space_group": "Imma", "property": "band gap", "method": {"name": "HSE06, without phonons or spin–orbit coupling", "program": "dft", "known_error": "In our tests on 44 magnetic insulators of 3d metals, HSE06 missed the measured gap, mostly an edge of absorption, by 0.7 eV on average, and was usually too wide."}, "notes": ["HSE06 can open a false gap in a magnetic chalcogenide, pnictide or intermetallic compound of V, Cr, Fe, Co or Ni that is really a metal, or make a real gap far too wide: in one of our tests three times the measured one.", "The remaining notes are on the crystal's structure and ground state.", "Without a U, r²SCAN can turn an insulating sulfide or selenide with moments into a metal, as r²SCAN did GaV₄S₈ in our tests, though most such metals had no gap in HSE06 either.", "r²SCAN can give a metal moments that are too large, or that the real one lacks, and can choose the wrong order."], "caution": "Some of these results are doubtful; see the notes after them.", "structure": {"cell": {"a": 6.683, "b": 7.107, "c": 9.749}, "sites": [["Ni", "4e", 0, 0.25, 0.632], ["Rh", "4a", 0, 0, 0], ["V", "4c", 0.25, 0.25, 0.25], ["S", "8h", 0, 0.0107, 0.2453], ["S", "8i", 0.2389, 0.25, 0.0039]], "relaxed_in": "r²SCAN", "starting_structure": "a calculated one from the Alexandria database"}, "values": {"band_gap_eV": 0.67, "gap_type": "direct", "valence_top_at": "Γ", "conduction_bottom_at": "Γ", "least_direct_gap_eV": 0.67}, "ground_state": {"method": "r²SCAN", "program": "dft", "energy_above_hull_meV_per_atom": 22, "band_gap_eV": 0.0, "magnetic_order": "ferrimagnetic"}, "notes_on_the_results": {"notes": ["Both edges belong to the majority spin.", "HSE06's state is the lower of two that were found with the d or f orbitals filled differently, by 5 meV per atom.", "The structure was relaxed as a metal's, since r²SCAN leaves it no gap."]}, "run_times": {"this_property": ["HSE06 single point with band energies, 3 runs (14 atoms, 4×4×4 k-mesh, spin-polarised): from 88 s (bands at 7 k-points) to 1.8 min (bands at 10 k-points) on 16 vCPUs (AMD EPYC), summing to 4.7 min.", "PBEsol+U single point, 2 runs (14 atoms, 16 k-points, spin-polarised): 8 to 11 s each on 4 vCPUs (AMD EPYC).", "PBEsol+U search for the lowest filling of the orbitals (14 atoms, 16 k-points, spin-polarised, light settings): 2.1 min on 4 vCPUs (AMD EPYC).", "Together these used 85 vCPU-minutes."]}}